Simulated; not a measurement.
{"material": "Pd(001) on ZnO(11−20) (wurtzite structure)", "family": "metal films on oxides and halides", "design": {"metal": "Pd(001)", "substrate": "ZnO(11-20)"}, "interface": "Pd(001) on ZnO(11−20) (wurtzite structure)", "metal_structure": "fcc", "model": "A clean film on a clean face, at 0 K. It is strained to a common cell with at least six of its atoms to a layer, and never to a smaller one or a multiple of that, even where the two lattices match, so it usually meets the face at many different sites. The work of adhesion is the work to part them, or twice the metal's surface energy if that is less. The contact angle follows from it by the Young–Dupré equation.", "method": "r²SCAN+rVV10 with PAW at 450 eV, in the DFT code. The learned potential PET-MAD searched for the face's reconstruction and the film's placing, and DFT relaxed the lowest that it found, with the ceramic's lower half held and the film's outer layers rigid. There is no dipole correction. Each material's crystal and surface energy, and an insulator's band edges, were calculated once beforehand, and aren't among this design's timed runs.", "check_against_measurements": {"summary": "The work of adhesion was compared with published wetting, mostly read at second hand (Harding 1970, Ogino 1973, Li 1992, Gladkikh 2015, and others). Nearly all is of liquid drops, whose works were divided by 0.78, the median ratio of the liquids' measured tensions to the calculated surface energies. On 46 pairs, changes were 0.73 J/m² off, against 0.84 for predicting none, but changes of substrate alone were no better than predicting none, and Fe, Co and Ni on silica came out about 1 J/m² too low. So the least change is supported only for a change of metal. A single contact angle, fitted to all pairs, does better, at 0.60. Pairs that reacted in the laboratory were left out, though some are allowed here, such as Ti on MgO. The angle was not scored, and the height and the barrier are unchecked. Three pairs that were found later, on Y₂O₃ and BaTiO₃, were missed by 0.4 to 0.6 J/m², and leave those figures nearly as they are. Only 16 of the listed crystals were compared, so the rest are unchecked, as are films of Sb, Bi and compounds.", "properties": {"work of adhesion": {"bar": "missed, with an error in a change of 0.73 J/m² where at most 0.45 was allowed, and 73% of signs right where 80% were needed", "least_change_taken_as_resolved": "0.8 J/m²"}}, "failed": {"a work of adhesion's change between two substrates": "an error in a change of 0.68 J/m², against a bar of 0.45 and 0.60 for predicting no change"}}, "warnings": ["A barrier below about 1 eV may be no barrier at all, since r²SCAN's Fermi level stops near its own conduction edge, which lies up to 0.8 eV below HSE06's."], "work_of_adhesion_J_per_m2": 1.56, "work_to_part_J_per_m2": 1.56, "work_to_part_before_sides_relax_J_per_m2": 2.03, "work_to_part_by_PET_MAD_J_per_m2": 1.13, "given_back_as_sides_relax_J_per_m2": {"film": 0.07, "ceramic": 0.4}, "contact_angle_degrees": 105, "metal_surface_energy_J_per_m2": 2.1, "ceramic_surface_energy_mean_of_both_faces_J_per_m2": 1.36, "first_layer_above_highest_ceramic_atom_angstrom": 1.91, "first_layer_to_nearest_ceramic_atom": {"Pd–Zn": {"least_angstrom": 2.45, "mean_angstrom": 2.65, "film_atoms": 15, "film_atoms_near_the_least": 13, "near_means_within_angstrom": 0.35}, "Pd–O": {"least_angstrom": 2.16, "mean_angstrom": 2.64, "film_atoms": 15, "film_atoms_near_the_least": 8, "near_means_within_angstrom": 0.35}}, "in_the_top_angstrom_of_a_cell_of_the_bare_face": "2 O and 2 Zn", "area_angstrom2": 116.1, "film_principal_strains": [0.0427, -0.0198], "angle_as_laid_between_film_shortest_in_plane_bond_and_face_shortest_repeat_degrees": 15.0, "k_mesh": [3, 3, 1], "electron_barrier_with_HSE06_edges_eV": 0.51, "ceramic_HSE06_gap_on_its_mesh_eV": 2.56, "barrier_range_over_the_middle_atoms_eV": 0.2, "barrier_definition": "The bulk's HSE06 conduction edge, lined up on the electrostatic potential at the slab's middle atoms, less the slab's r²SCAN+rVV10 Fermi level. The range is the span of those atoms' line-ups. That span is between single sites of a thin, relaxed slab, and isn't the mean's error. In 173 test designs the innermost atoms alone moved the mean by at most about 0.25 eV.", "bulk_HSE06_and_r2SCAN_edges_seconds_on_16_CPUs": 14, "structure_relaxed_by_PET_MAD": {"cell_angstrom": [[-11.172, 0.0, 0.0], [5.586, -10.391, 0.0], [0.0, 0.0, 26.986]], "elements": ["Zn", "Zn", "Zn", "Zn", "Zn", "Zn", "Zn", "Zn", "O", "O", "O", "O", "O", "O", "O", "O", "Zn", "Zn", "Zn", "Zn", "Zn", "Zn", "Zn", "Zn", "O", "O", "O", "O", "O", "O", "O", "O", "Zn", "Zn", "Zn", "Zn", "Zn", "Zn", "Zn", "Zn", "O", "O", "O", "O", "O", "O", "O", "O", "Zn", "Zn", "Zn", "Zn", "O", "O", "O", "O", "Zn", "Zn", "Zn", "Zn", "O", "O", "O", "O", "Zn", "Zn", "Zn", "Zn", "O", "O", "O", "O", "Zn", "Zn", "Zn", "Zn", "O", "O", "O", "O", "Zn", "Zn", "Zn", "Zn", "Zn", "Zn", "Zn", "Zn", "O", "O", "O", "O", "O", "O", "O", "O", "Pd", "Pd", "Pd", "Pd", "Pd", "Pd", "Pd", "Pd", "Pd", "Pd", "Pd", "Pd", "Pd", "Pd", "Pd", "Pd", "Pd", "Pd", "Pd", "Pd", "Pd", "Pd", "Pd", "Pd", "Pd", "Pd", "Pd", "Pd", "Pd", "Pd", "Pd", "Pd", "Pd", "Pd", "Pd", "Pd", "Pd", "Pd", "Pd", "Pd", "Pd", "Pd", "Pd", "Pd", "Pd", "Pd", "Pd", "Pd", "Pd", "Pd", "Pd", "Pd", "Pd", "Pd", "Pd", "Pd", "Pd", "Pd", "Pd", "Pd"], "positions_angstrom": [[-3.511, -0.114, 5.737], [-9.097, -0.114, 5.737], [2.075, -5.309, 5.737], [-3.511, -5.309, 5.737], [-2.074, -2.711, 5.732], [-7.66, -2.711, 5.732], [3.512, -7.906, 5.732], [-2.074, -7.906, 5.732], [-3.763, -1.941, 5.5], [-9.349, -1.941, 5.5], [1.823, -7.137, 5.5], [-3.763, -7.137, 5.5], [-1.825, -4.538, 5.5], [-7.411, -4.538, 5.5], [3.762, -9.733, 5.5], [-1.825, -9.733, 5.5], [4.679, -10.369, 7.08], [-0.907, -10.369, 7.08], [-6.493, -5.173, 7.08], [-0.907, -5.173, 7.08], [-4.68, -2.575, 7.082], [0.906, -2.575, 7.082], [0.906, -7.77, 7.082], [-4.68, -7.77, 7.082], [-0.948, -1.95, 7.118], [-6.534, -1.95, 7.118], [-6.534, -7.146, 7.118], [-0.948, -7.146, 7.118], [-4.639, -4.547, 7.119], [0.947, -4.547, 7.119], [0.947, -9.743, 7.119], [-4.639, -9.743, 7.119], [-3.724, -0.002, 8.748], [-9.31, -0.002, 8.748], [1.862, -5.197, 8.748], [-3.724, -5.197, 8.748], [-1.862, -2.6, 8.748], [-7.448, -2.6, 8.748], [3.724, -7.795, 8.748], [-1.862, -7.795, 8.748], [-3.724, -1.973, 8.748], [-9.31, -1.973, 8.748], [1.862, -7.169, 8.748], [-3.724, -7.169, 8.748], [-1.862, -4.571, 8.748], [-7.448, -4.571, 8.748], [3.724, -9.767, 8.748], [-1.862, -9.767, 8.748], [-0.91, -0.003, 10.348], [-6.502, -0.011, 10.328], [-6.542, -5.184, 10.381], [-0.928, -5.201, 10.354], [-0.906, -1.977, 10.361], [-6.495, -1.978, 10.354], [-6.542, -7.163, 10.379], [-0.963, -7.186, 10.385], [-4.633, -2.598, 10.361], [0.97, -2.577, 10.399], [0.902, -7.807, 10.33], [-4.684, -7.807, 10.334], [-4.674, -4.567, 10.35], [0.928, -4.56, 10.364], [0.953, -9.785, 10.386], [-4.626, -9.779, 10.393], [1.944, -10.443, 11.966], [-3.722, -10.344, 12.075], [1.82, -5.181, 12.013], [-3.734, -5.197, 11.946], [-3.616, -2.019, 11.965], [-9.262, -1.928, 12.035], [1.788, -7.152, 11.965], [-3.767, -7.156, 11.953], [-1.739, -2.622, 12.028], [-7.418, -2.573, 11.988], [3.656, -7.742, 11.993], [-1.945, -7.845, 11.973], [-1.877, -4.588, 11.988], [-7.51, -4.535, 11.977], [3.756, -9.714, 11.971], [-1.823, -9.81, 11.989], [-0.831, 0.093, 13.529], [-6.378, -0.167, 13.432], [-6.681, -4.94, 13.697], [-0.994, -5.308, 13.561], [-4.435, -2.787, 13.536], [1.095, -2.589, 13.707], [0.864, -7.873, 13.487], [-4.883, -7.488, 13.512], [-0.74, -1.841, 13.494], [-6.295, -2.092, 13.518], [-6.752, -6.98, 13.604], [-0.997, -7.262, 13.57], [-4.715, -4.734, 13.57], [0.796, -4.523, 13.527], [1.012, -9.8, 13.56], [-4.65, -9.471, 13.559], [-11.437, -13.255, 15.663], [-8.748, -12.685, 15.692], [-6.164, -11.997, 15.633], [-14.642, -11.448, 15.633], [-10.452, -16.2, 15.586], [-7.952, -15.373, 15.695], [-5.317, -14.806, 15.677], [-13.914, -14.128, 15.569], [-9.729, -19.172, 15.572], [-7.228, -18.145, 15.552], [-4.587, -17.546, 15.845], [-2.008, -16.886, 15.577], [-12.125, -10.508, 15.89], [-3.857, -20.36, 15.576], [-1.281, -19.592, 15.748], [-13.034, -12.358, 17.651], [-10.388, -11.637, 17.64], [-7.809, -10.931, 17.603], [-5.183, -10.317, 17.607], [-12.221, -15.107, 17.562], [-9.67, -14.396, 17.597], [-7.028, -13.708, 17.622], [-4.436, -13.053, 17.607], [-11.449, -17.849, 17.57], [-8.883, -17.212, 17.559], [-6.298, -16.448, 17.637], [-3.605, -15.796, 17.614], [-8.196, -19.896, 17.641], [-5.547, -19.23, 17.665], [-2.906, -18.576, 17.642], [-11.316, -13.363, 19.54], [-8.709, -12.67, 19.54], [-6.102, -11.978, 19.54], [-14.668, -11.285, 19.54], [-10.571, -16.134, 19.54], [-7.964, -15.441, 19.54], [-5.357, -14.749, 19.54], [-13.923, -14.056, 19.54], [-9.826, -18.905, 19.54], [-7.219, -18.212, 19.54], [-4.612, -17.52, 19.54], [-2.006, -16.827, 19.54], [-12.061, -10.592, 19.54], [-3.868, -20.291, 19.54], [-1.261, -19.598, 19.54], [-12.992, -12.324, 21.486], [-10.385, -11.631, 21.486], [-7.778, -10.939, 21.486], [-5.171, -10.246, 21.486], [-12.247, -15.095, 21.486], [-9.64, -14.402, 21.486], [-7.033, -13.71, 21.486], [-4.426, -13.017, 21.486], [-11.502, -17.866, 21.486], [-8.895, -17.173, 21.486], [-6.288, -16.48, 21.486], [-3.681, -15.788, 21.486], [-8.15, -19.944, 21.486], [-5.543, -19.252, 21.486], [-2.937, -18.559, 21.486]]}, "structure_relaxed_by_DFT": {"cell_angstrom": [[-11.172, 0.0, 0.0], [5.586, -10.391, 0.0], [0.0, 0.0, 26.986]], "elements": ["Zn", "Zn", "Zn", "Zn", "Zn", "Zn", "Zn", "Zn", "O", "O", "O", "O", "O", "O", "O", "O", "Zn", "Zn", "Zn", "Zn", "Zn", "Zn", "Zn", "Zn", "O", "O", "O", "O", "O", "O", "O", "O", "Zn", "Zn", "Zn", "Zn", "Zn", "Zn", "Zn", "Zn", "O", "O", "O", "O", "O", "O", "O", "O", "Zn", "Zn", "Zn", "Zn", "O", "O", "O", "O", "Zn", "Zn", "Zn", "Zn", "O", "O", "O", "O", "Zn", "Zn", "Zn", "Zn", "O", "O", "O", "O", "Zn", "Zn", "Zn", "Zn", "O", "O", "O", "O", "Zn", "Zn", "Zn", "Zn", "Zn", "Zn", "Zn", "Zn", "O", "O", "O", "O", "O", "O", "O", "O", "Pd", "Pd", "Pd", "Pd", "Pd", "Pd", "Pd", "Pd", "Pd", "Pd", "Pd", "Pd", "Pd", "Pd", "Pd", "Pd", "Pd", "Pd", "Pd", "Pd", "Pd", "Pd", "Pd", "Pd", "Pd", "Pd", "Pd", "Pd", "Pd", "Pd", "Pd", "Pd", "Pd", "Pd", "Pd", "Pd", "Pd", "Pd", "Pd", "Pd", "Pd", "Pd", "Pd", "Pd", "Pd", "Pd", "Pd", "Pd", "Pd", "Pd", "Pd", "Pd", "Pd", "Pd", "Pd", "Pd", "Pd", "Pd", "Pd", "Pd"], "positions_angstrom": [[-3.511, -0.114, 5.737], [-9.097, -0.114, 5.737], [2.075, -5.309, 5.737], [-3.511, -5.309, 5.737], [-2.074, -2.711, 5.732], [-7.66, -2.711, 5.732], [3.512, -7.906, 5.732], [-2.074, -7.906, 5.732], [-3.763, -1.941, 5.5], [-9.349, -1.941, 5.5], [1.823, -7.137, 5.5], [-3.763, -7.137, 5.5], [-1.825, -4.538, 5.5], [-7.411, -4.538, 5.5], [3.762, -9.733, 5.5], [-1.825, -9.733, 5.5], [4.679, -10.369, 7.08], [-0.907, -10.369, 7.08], [-6.493, -5.173, 7.08], [-0.907, -5.173, 7.08], [-4.68, -2.575, 7.082], [0.906, -2.575, 7.082], [0.906, -7.77, 7.082], [-4.68, -7.77, 7.082], [-0.948, -1.95, 7.118], [-6.534, -1.95, 7.118], [-6.534, -7.146, 7.118], [-0.948, -7.146, 7.118], [-4.639, -4.547, 7.119], [0.947, -4.547, 7.119], [0.947, -9.743, 7.119], [-4.639, -9.743, 7.119], [-3.724, -0.002, 8.748], [-9.31, -0.002, 8.748], [1.862, -5.197, 8.748], [-3.724, -5.197, 8.748], [-1.862, -2.6, 8.748], [-7.448, -2.6, 8.748], [3.724, -7.795, 8.748], [-1.862, -7.795, 8.748], [-3.724, -1.973, 8.748], [-9.31, -1.973, 8.748], [1.862, -7.169, 8.748], [-3.724, -7.169, 8.748], [-1.862, -4.571, 8.748], [-7.448, -4.571, 8.748], [3.724, -9.767, 8.748], [-1.862, -9.767, 8.748], [-0.908, -0.009, 10.346], [-6.506, -0.012, 10.33], [-6.547, -5.186, 10.385], [-0.924, -5.203, 10.351], [-0.902, -1.977, 10.346], [-6.495, -1.974, 10.339], [-6.545, -7.16, 10.367], [-0.961, -7.182, 10.371], [-4.638, -2.599, 10.359], [0.971, -2.579, 10.402], [0.898, -7.813, 10.325], [-4.694, -7.813, 10.325], [-4.686, -4.564, 10.33], [0.925, -4.557, 10.35], [0.948, -9.786, 10.371], [-4.63, -9.779, 10.38], [1.951, -10.457, 11.948], [-3.735, -10.341, 12.076], [1.808, -5.183, 12.01], [-3.74, -5.187, 11.925], [-3.601, -2.024, 11.938], [-9.263, -1.919, 12.017], [1.784, -7.147, 11.945], [-3.766, -7.144, 11.92], [-1.725, -2.627, 12.024], [-7.424, -2.568, 11.977], [3.643, -7.745, 11.979], [-1.952, -7.845, 11.958], [-1.888, -4.584, 11.959], [-7.529, -4.527, 11.955], [3.753, -9.71, 11.949], [-1.841, -9.805, 11.969], [-0.827, 0.109, 13.51], [-6.398, -0.165, 13.41], [-6.71, -4.911, 13.687], [-1.028, -5.302, 13.548], [-4.418, -2.769, 13.524], [1.128, -2.573, 13.717], [0.857, -7.879, 13.462], [-4.894, -7.465, 13.464], [-0.706, -1.821, 13.446], [-6.276, -2.083, 13.465], [-6.756, -6.958, 13.561], [-0.993, -7.249, 13.53], [-4.745, -4.721, 13.521], [0.755, -4.494, 13.473], [0.989, -9.8, 13.495], [-4.653, -9.448, 13.541], [-11.402, -13.326, 15.632], [-8.73, -12.684, 15.673], [-6.157, -11.961, 15.586], [-14.658, -11.368, 15.603], [-10.459, -16.177, 15.534], [-7.951, -15.406, 15.691], [-5.315, -14.822, 15.622], [-13.918, -14.084, 15.548], [-9.781, -19.031, 15.571], [-7.196, -18.242, 15.516], [-4.592, -17.537, 15.811], [-2.025, -16.874, 15.534], [-12.1, -10.572, 15.858], [-3.862, -20.344, 15.516], [-1.286, -19.592, 15.733], [-13.026, -12.375, 17.585], [-10.379, -11.654, 17.586], [-7.806, -10.933, 17.555], [-5.173, -10.305, 17.555], [-12.228, -15.121, 17.518], [-9.67, -14.407, 17.548], [-7.015, -13.714, 17.559], [-4.437, -13.042, 17.543], [-11.475, -17.832, 17.524], [-8.891, -17.236, 17.51], [-6.304, -16.464, 17.579], [-3.622, -15.792, 17.556], [-8.174, -19.898, 17.574], [-5.54, -19.249, 17.601], [-2.924, -18.583, 17.585], [-11.315, -13.371, 19.459], [-8.708, -12.678, 19.459], [-6.101, -11.985, 19.459], [-14.667, -11.292, 19.459], [-10.57, -16.142, 19.459], [-7.963, -15.449, 19.459], [-5.356, -14.756, 19.459], [-13.922, -14.064, 19.459], [-9.825, -18.913, 19.459], [-7.218, -18.22, 19.459], [-4.612, -17.527, 19.459], [-2.005, -16.834, 19.459], [-12.06, -10.6, 19.459], [-3.867, -20.298, 19.459], [-1.26, -19.605, 19.459], [-12.991, -12.332, 21.405], [-10.384, -11.639, 21.405], [-7.777, -10.946, 21.405], [-5.17, -10.254, 21.405], [-12.246, -15.103, 21.405], [-9.639, -14.41, 21.405], [-7.032, -13.717, 21.405], [-4.425, -13.024, 21.405], [-11.501, -17.874, 21.405], [-8.894, -17.181, 21.405], [-6.287, -16.488, 21.405], [-3.68, -15.795, 21.405], [-8.149, -19.952, 21.405], [-5.542, -19.259, 21.405], [-2.936, -18.566, 21.405]]}, "run_times": ["search of a film's placings with PET-MAD (156 atoms): 106 s on 16 vCPUs (AMD EPYC).", "r²SCAN+rVV10 relaxation of a slab, 5 runs (60 to 156 atoms): 44 to 943 s each on 16 vCPUs (AMD EPYC, Intel Xeon).", "r²SCAN+rVV10 levels of a slab (156 atoms): 352 s on 16 vCPUs (AMD EPYC)."]}